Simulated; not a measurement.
{"formula": "CuGaS2", "space_group": "I-42d", "property": "point defect", "of": {"defect": "Cu on Ga's site"}, "method": {"name": "DD-RSH-CAM supercell at one k-point, with the atoms held where r²SCAN left them after a search in PBEsol, and corrected for its size", "program": "VASP 6.6.1, with our DFT code for the band gap and the permittivities, and pydefect 0.10.1 for the correction", "known_error": "This sort of defect wasn't checked systematically, but donors' levels deeper than 0.1 eV were 0.4 eV from measured ones on average, and anion vacancies' 0.2 eV."}, "notes": ["Charges from +2 to −4 were calculated, in a supercell of 48 atoms whose images lie 9.9 Å apart. There, at one mean-value k-point, away from Γ, VASP relaxed 20 defect structures with PBEsol, and then, with r²SCAN, the best at each charge that the defect held. A relaxation stops, often at its first step in the second functional, once it is predicted to gain under 4 meV more in the first or 8 meV in the second, and that gain is counted. One that runs out of steps may have up to 50 meV left. The size correction (after Kumagai and Oba) uses a static permittivity of 9.5 to 10.2 by axis.", "Where Cu has a partly filled d or f shell, its levels are less sure, since its structures and spins are r²SCAN's, and a hybrid too can misplace such a shell.", "Each charge's spin was chosen in PBEsol, at a k-point that splits degenerate levels, so a higher one may be the true one. Only the nearest neighbours are listed, so longer bonds may be left out.", "The remaining notes are on the crystal's structure and ground state.", "r²SCAN puts Cu's and Ag's filled d levels too high, so such a compound's gap is typically 0.6 to 1.1 eV too narrow, and can close."], "caution": "Some of these results are doubtful; see the notes after them.", "structure": {"cell": {"a": 5.319, "c": 10.511}, "sites": [["Cu", "4a", 0, 0, 0], ["Ga", "4b", 0, 0, 0.5], ["S", "8d", 0.25, 0.25, 0.125]], "relaxed_in": "r²SCAN", "starting_structure": "a measured one from the Crystallography Open Database"}, "values": {"host_band_gap_eV": 2.76, "stable_charges": [0, -1, -2], "transition_levels": [{"charges": "0/-1", "above_valence_band_eV": 0.78, "below_conduction_band_eV": 1.98}, {"charges": "-1/-2", "above_valence_band_eV": 2.06, "below_conduction_band_eV": 0.71}]}, "ground_state": {"method": "r²SCAN", "program": "our DFT code", "energy_above_hull_meV_per_atom": 0, "magnetic_order": "none"}, "notes_on_the_results": {"notes": ["VASP then ran DD-RSH-CAM on four of the defect's structures and on the perfect cell, with the atoms held. Those are the states that were stable in r²SCAN or might become so, and the hybrid hasn't tested any other charge. The valence-band top is the perfect cell's highest level, moved by r²SCAN's step from its k-point to the true top, and the gap of 2.8 eV is DD-RSH-CAM's by our DFT code. DD-RSH-CAM's share of exact exchange falls from 100% at short range to 14% at long range, which is the inverse of the crystal's electronic permittivity, and is half way between at 0.4 Å. In our tests DD-RSH-CAM gives Cu₂O its measured gap, but makes those of CuCl, CuBr and CuI 0.5 to 0.8 eV too wide.", "As the Fermi level rises through the gap, the defect's charge goes from 0 to −1, then −2. (0/−1) lies 0.78 eV above the valence-band top and 1.98 eV below the conduction-band bottom. (−1/−2) lies 2.06 eV above the valence-band top and 0.71 eV below the conduction-band bottom. No positive state was found to be stable in the gap.", "Counting from the valence-band top, the study from r²SCAN's energies, in HSE06's gap of 2.1 eV, has (0/−1) at 0.91 eV; (−1/−2) at 1.47 eV. That puts (0/−1) 1.24 eV and (−1/−2) 0.68 eV below HSE06's conduction-band bottom. Not all of that study's levels are settled.", "At a charge of −2, it has 4 S at 2.28 Å, where Ga had 4 S at 2.29 Å. At a charge of −1, with one unpaired electron and 87% of the atoms' spin on one Cu, it has 4 S at 2.26 to 2.31 Å, where Ga had 4 S at 2.29 Å. At a charge of 0, with two unpaired electrons and 89% of the atoms' spin on two Cu, it has 4 S at 2.28 Å, where Ga had 4 S at 2.29 Å.", "At a charge of 0, DD-RSH-CAM leaves a force of 0.9 eV/Å, net of any in the perfect cell, on an atom, so that state might gain up to some tenths of an eV by relaxing."]}, "run_times": {"this_property": ["Our DFT code, r²SCAN DFPT permittivity and Born charges with their ground state (8 atoms, 147 k-points, 147-point k-mesh for the density and further k-points of its own for the field's response): 19 s on 16 vCPUs (AMD EPYC).", "Our DFT code, RPA@r²SCAN dielectric matrix at one q-point with its ground state (8 atoms, 4 k-points, 1,334 empty bands, 150 eV screening cutoff): 16 s on 16 vCPUs (AMD EPYC).", "Our DFT code, DD-RSH-CAM single point (8 atoms, 5×5×5 k-mesh): 39 s on 16 vCPUs (AMD EPYC).", "Our DFT code, r²SCAN single point (8 atoms, 75 k-points): 6 s on 4 vCPUs (AMD EPYC).", "Our DFT code, HSE06 single point (8 atoms, 5×5×5 k-mesh): 29 s on 16 vCPUs (AMD EPYC).", "Our DFT code, r²SCAN single point with band energies (8 atoms, 147 k-points, bands at 4 k-points): 5 s on 4 vCPUs (AMD EPYC).", "Our DFT code, r²SCAN DFPT Γ-point phonons, permittivity and Born charges with their ground state (8 atoms, 147 k-points, 147-point k-mesh for the density and further k-points of its own for the field's response): 31 s on 16 vCPUs (AMD EPYC).", "pydefect, finite-size charge corrections, 27 runs: 2 to 3 s each on 4 vCPUs, summing to 56 s.", "Its runs, timed or not, include those on the perfect crystal, and the semilocal search for the defect's structures."]}}